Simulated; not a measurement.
{"formula": "Na2UO4", "space_group": "Pccn", "property": "band gap", "method": {"name": "HSE06, without phonons or spin–orbit coupling, but for the values that name the coupling", "program": "dft", "known_error": "In our three tests on gaps that end in an empty f level, HSE06 without spin–orbit coupling lay 0 to 1.1 eV above the measured optical gap."}, "notes": ["HSE06's band edges were sought on its k-mesh, at points where the ground state's bands lie at or near their edges, and where its own levels pointed to a narrower gap. So a place that symmetry doesn't fix is usually taken from those bands, and is only rough.", "The change that spin–orbit coupling makes to the gap is from HSE06 made self-consistent with it.", "Coordinates of k are in the reciprocal axes of the conventional cell.", "The remaining notes are on the crystal's structure and ground state.", "A real form can lie above another if it is made at high pressure or temperature. DFT can also misrank two forms, as r²SCAN puts rutile above anatase, and hcp Co above bcc."], "caution": "The crystal's structure or ground state is in some doubt; see the notes after the results.", "structure": {"cell": {"a": 5.901, "b": 11.943, "c": 5.905}, "sites": [["Na", "8e", 0.0283, 0.1568, 0.4578], ["U", "4a", 0, 0, 0], ["O", "8e", 0.0716, 0.1556, 0.0337], ["O", "8e", 0.1847, 0.5303, 0.8119]], "relaxed_in": "r²SCAN", "starting_structure": "a measured one from the Crystallography Open Database"}, "values": {"band_gap_eV": 3.98, "gap_type": "indirect", "valence_top_at": "near k = (0, 0, 0.33)", "conduction_bottom_at": "Γ", "least_direct_gap_eV": 4.03, "least_direct_gap_at": "near k = (0, 0, 0.16)", "band_gap_with_spin_orbit_eV": 3.37, "gap_type_with_spin_orbit": "direct, or nearly so", "least_direct_gap_with_spin_orbit_eV": 3.37}, "ground_state": {"method": "r²SCAN", "program": "dft", "energy_above_hull_meV_per_atom": 37, "band_gap_eV": 2.27, "band_gap_with_spin_orbit_eV": 1.83, "magnetic_order": "none"}, "notes_on_the_results": {"notes": ["The remaining notes are on the crystal's structure and ground state.", "The crystal lies 37 meV per atom above another structure of this formula, one from the Materials Project in space group Pbam."]}, "run_times": {"this_property": ["HSE06 single point with band energies, 2 runs (28 atoms): 68 s (8 k-points, bands at 2 k-points) and 4.2 min (24 k-points, bands at 6 k-points) on 16 vCPUs (AMD EPYC).", "HSE06+SOC single point with band energies (28 atoms, 8 k-points, bands at 2 k-points): 5.4 min on 32 vCPUs (AMD EPYC).", "Together these used 4.3 vCPU-hours."]}}